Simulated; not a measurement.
{"formula": "C16H14Cu2I2N4S2", "space_group": "P2_1/c", "property": "point defect", "of": {"defect": "H vacancy", "site": ["H", "4e", 0.1717, 0.7115, 0.1922]}, "method": {"name": "r²SCAN+rVV10 supercell at one k-point, searched from several starting structures in PBEsol, corrected for its size, and set against HSE06's band edges", "program": "VASP 6.6.1, with our DFT code for the band edges and the permittivity, and pydefect 0.10.1 for the correction"}, "notes": ["Only the nearest neighbours are listed, so longer bonds may be left out.", "The remaining notes are on the crystal's structure and ground state.", "r²SCAN binds monovalent Cu in halides too weakly against divalent Cu and the metal, by 0.3 to 0.5 eV for each Cu atom in our tests against measurement. So it makes the real CuCl, CuBr and CuI unstable, and halides with less Cu too stable.", "r²SCAN+rVV10 puts Cu's and Ag's filled d levels too high, so such a compound's gap is typically 0.6 to 1.1 eV too narrow, and can close."], "caution": "Some of these results are doubtful; see the notes after them.", "structure": {"cell": {"a": 4.3, "b": 16.997, "c": 12.667, "beta": 93.12}, "sites": [["Cu", "4e", 0.2017, 0.0974, 0.4629], ["C", "4e", 0.089, 0.0221, 0.1027], ["C", "4e", 0.1124, 0.7487, 0.2578], ["C", "4e", 0.1209, 0.6312, 0.8515], ["C", "4e", 0.1231, 0.0387, 0.9157], ["C", "4e", 0.1413, 0.239, 0.5909], ["C", "4e", 0.2189, 0.6744, 0.7672], ["C", "4e", 0.2146, 0.0617, 0.0184], ["C", "4e", 0.4553, 0.1243, 0.0389], ["N", "4e", 0.0665, 0.1621, 0.578], ["N", "4e", 0.0639, 0.2159, 0.1706], ["H", "4e", 0.1717, 0.7115, 0.1922], ["H", "4e", 0.1549, 0.0402, 0.1829], ["H", "4e", 0.1889, 0.5704, 0.8641], ["H", "4e", 0.2213, 0.0677, 0.8489], ["H", "4e", 0.3681, 0.6486, 0.7105], ["H", "4e", 0.3359, 0.6108, 0.5029], ["H", "4e", 0.5222, 0.1293, 0.1228], ["S", "4e", 0.3595, 0.223, 0.9903], ["I", "4e", 0.335, 0.5538, 0.1326]], "relaxed_in": "r²SCAN+rVV10", "starting_structure": "a measured one from the Crystallography Open Database"}, "values": {"stable_charges": null, "transition_levels": null, "formation_energy_with_fermi_level_at_valence_band_top_eV": null, "formation_energy_with_fermi_level_in_mid_gap_eV": null}, "ground_state": {"method": "r²SCAN+rVV10", "program": "our DFT code", "energy_above_hull_meV_per_atom": 251, "magnetic_order": "none"}, "notes_on_the_results": {"notes": ["Charges from +3 to −1 were calculated, in a supercell of 160 atoms whose images lie 8.6 Å apart. There, at one mean-value k-point, away from Γ, VASP relaxed twelve defect structures with PBEsol, and then, with r²SCAN+rVV10, the best at each charge that the defect held. A relaxation stops, often at its first step in the second functional, once it is predicted to gain under 4 meV more in the first or 8 meV in the second, and that gain is counted. One that runs out of steps may have up to 50 meV left. The size correction (after Kumagai and Oba) uses a static permittivity of 4.1 to 4.8 by axis. Of two sites it is on the one that is lowest at a charge of +1, by 1.27 eV in PBEsol. Its other charges were started only there, and on another site its levels may differ. Of the seven sites that H has, only three were calculated.", "The band edges are HSE06's, by our DFT code, 2.5 eV apart. Aligned by the mean electrostatic potential, HSE06's valence-band top lies 0.67 eV below r²SCAN+rVV10's, and its conduction-band bottom 0.36 eV above r²SCAN+rVV10's, whose gap is 1.50 eV with the supercell's settings. These values leave out spin–orbit coupling, which narrows the ground state's gap by 0.03 eV. Unless it is said below, a deep level stays put while those edges move, so its depth changes by that edge's shift.", "The defect's levels aren't settled, since at a charge of +2 and 0 a run didn't finish or didn't settle.", "The study goes on without counting those runs of the defect, so none of the numbers below is settled. That leaves no calculated state at a charge of +2, though one there may be stable. It may lie far lower, so any formation energy below may be far too high, and any charge beyond those that were calculated is a guess. As the Fermi level rises through the gap, the defect's charge goes from 0 to −1. (0/−1) lies 1.18 eV above the valence-band top and 1.35 eV below the conduction-band bottom.", "At a charge of 0, with one unpaired electron and 34% of the atoms' spin on one Cu, one Cu atom nearby moves 1.4 Å towards the site, and then has 1 C at 1.92 Å and 1 N at 2.03 Å. At a charge of −1, one Cu atom nearby moves 1.7 Å towards the site, and then has 1 C at 1.89 Å and 1 N at 1.97 Å.", "Formation energy, not settled: 1.24 eV with the Fermi level in mid-gap (1.33 eV at the valence-band top and −0.02 eV at the conduction-band bottom), with a chemical potential, counted from the element at 0 K, of −0.41 eV for H, in equilibrium with solid NH₃ from the Materials Project, solid CuS from our own calculations, solid Cu₃S₂ (structure by analogy) and solid (NH₄)₂S from OQMD. By these energies the crystal can't form from H₂, I₂ and N₂ at 1000 K and 1 bar (−0.71 eV for H, −1.06 eV for I and −1.03 eV for N), so, of the growths that its competing phases allow, the one that needs the least of those gases is taken, whether or not it is the best. Where the energy is below zero, the defect would form until it had moved the Fermi level. These energies put the crystal 251 meV per atom above its competing phases of other formulas, so it is taken as level with them, which narrows the chemical potentials' range or fixes them.", "At a charge of 0 the defect can capture an electron from the conduction-band bottom, which frees 1.35 eV. Its luminescence isn't settled, since its levels aren't, so these numbers are only for information. The atoms then move, by 6.4 amu^½ Å in mass-weighted distance, and give 0.23 eV to phonons, so the emission peaks at 1.11 eV. Of that relaxation, 0.06 eV is the correction for the cell's size, mostly for the ions' polarisation beyond it. The motion and its forces are only those within the cell. By the forces that set off that motion, the phonons' mean energy is 84 meV, and so the Huang–Rhys factor is 2.8. That makes the band 0.33 eV wide at half its height in the cold, and 0.34 eV at 300 K. The two states' parabolas cross 1.3 eV up, which is the classical barrier to capture without light. Any error in HSE06's gap passes into these energies.", "At a charge of +2 and 0 at least one starting structure didn't settle, or rearranged the whole cell, and is left out. It didn't settle on every site, so a lower one may have been missed."], "on_the_method": {"known_error": "This sort of defect wasn't checked systematically, but donors' levels deeper than 0.1 eV were 0.4 eV from measured ones on average, and anion vacancies' 0.6 eV; formation energies were 0.5 eV off for Schottky and Frenkel pairs, nearly all in halides, and a like calculation of neutral oxygen vacancies was 0.8 eV off."}}, "run_times": {"this_property": ["Our DFT code, r²SCAN single point, 2 runs (80 atoms): 14 s (12 k-points) and 34 s (56 k-points) on 16 vCPUs (AMD EPYC).", "Our DFT code, r²SCAN single point with band energies, 3 runs (80 atoms): from 14 s (12 k-points, bands at 5 k-points) to 34 s (24 k-points, bands at 4 k-points) on 16 vCPUs, summing to 70 s.", "Our DFT code, HSE06 single point (80 atoms, 6 k-points): 2.7 min on 32 vCPUs (Intel Xeon).", "Our DFT code, r²SCAN DFPT Γ-point phonons, permittivity and Born charges with their ground state (80 atoms, 24 k-points, further k-points of its own for the field's response): 22 min on 16 vCPUs (Intel Xeon).", "pydefect, finite-size charge corrections, 11 runs: 2 to 4 s each on 4 vCPUs, summing to 34 s.", "Its runs, timed or not, include those on the perfect crystal, and any on an element, but not those behind its hull of competing phases."]}}